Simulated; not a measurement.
{"formula": "NaNbO3", "space_group": "Pnma", "property": "refractive index and optical absorption", "method": {"name": "r²SCAN by independent particles, moved to HSE06's gap, without excitons, local fields, phonons or spin–orbit coupling", "program": "dft", "known_error": "In our tests on 54 crystals with direct gaps over 1.2 eV, it missed the refractive index measured below the gap by 3% on average, while Abbe numbers were about a quarter too high, and absorption near the edge was often only half the measured."}, "notes": ["The onsets share the error of HSE06's gap. In our tests on 25 oxides of early transition metals to which it gave 2 to 4 eV, HSE06 missed the measured gap, mostly an edge of absorption, by 0.4 eV on average, and was usually too wide.", "The remaining notes are on the crystal's structure and ground state.", "The gap in r²SCAN is typically 20 to 30% too narrow, by our tests."], "values": {"refractive_index_at_long_wavelengths": 2.23, "electronic_permittivity": 4.99, "refractive_index_at_589_nm": 2.34, "refractive_index_at_589_nm_by_polarisation": {"along a": 2.34, "along b": 2.34, "along c": 2.33}, "birefringence_at_long_wavelengths": 0.011, "birefringence_at_589_nm": 0.015, "abbe_number": 16, "onset_of_direct_absorption_at_1_per_μm_eV": 3.75, "onset_above_band_gap_eV": 0.32, "onset_of_direct_absorption_at_10_per_μm_eV": 4.0, "direct_absorption_at_589_nm_per_μm": 0, "efficiency_of_an_ideal_solar_cell_0.5_μm_thick_by_direct_absorption_percent": 0.5}, "structure": {"cell": {"a": 5.525, "b": 7.773, "c": 5.454}, "sites": [["Na", "4c", 0.0277, 0.25, 0.495], ["Nb", "4a", 0, 0, 0], ["O", "4c", 0.4851, 0.25, 0.5706], ["O", "8d", 0.2117, 0.5362, 0.7106]], "relaxed_in": "r²SCAN", "starting_structure": "a calculated one from the Materials Project"}, "ground_state": {"method": "r²SCAN", "program": "dft", "energy_above_hull_meV_per_atom": 7, "magnetic_order": "none"}, "notes_on_the_results": {"notes": ["Every transition is moved up by 0.91 eV, which makes the least direct gap 3.43 eV, as in HSE06. That is also its band gap, to within 0.02 eV.", "The transition across r²SCAN's least direct gap, at Γ, is forbidden or nearly so: its Kane energy 2|p|²/m is under 0.01 eV. The first transition at that point whose mean Kane energy is 1 eV or more lies 0.46 eV higher.", "Direct absorption that is under 1 per μm, but can still matter in a thick piece, begins at the least direct gap of 3.43 eV.", "The polarisations' onsets lie close together: their spread, from where one reaches 1 per μm to where all do, is 0.04 eV.", "Up to 10 eV, the mean ε₂, smoothed by 0.1 eV, has a peak of 7.7 at 6.4 eV.", "The remaining notes are on the crystal's structure and ground state.", "The crystal lies 7 meV per atom above another structure of this formula, a measured one (COD 9013407) in space group R3c."]}, "run_times": {"this_property": ["HSE06 single point with band energies (20 atoms, 54 k-points, bands at 11 k-points): 45 s on 16 vCPUs (Intel Xeon).", "r²SCAN single point with independent-particle optics (20 atoms, 72 k-points, 36-point k-mesh for the optics, 154 bands, k·p interpolation between the k-points): 69 s on 4 vCPUs (Intel Xeon).", "r²SCAN single point with independent-particle optics (20 atoms, 72 k-points, 1 k-point for the optics, 50 empty bands): 17 s on 4 vCPUs (Intel Xeon).", "Together these used 18 vCPU-minutes."]}}